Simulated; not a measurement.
{"subject": "a clean grain boundary", "material": "Zr (hcp)", "boundary": "(32-53) twin boundary", "method": "Plane-wave PAW DFT in our DFT code, at 0 K, without vibrations or spin–orbit coupling. The cell is a periodic bicrystal of 88 atoms, with two equivalent boundaries about 13 Å apart. r²SCAN relaxed its atoms (to 0.01 eV/Å, from a shaken start in place of the program's test for saddles) and its third vector, with the other two held at r²SCAN's bulk lattice. The boundary's energy is the bicrystal's excess over the perfect crystal, on the same k-points in the plane. The work of separation is the energy to part one boundary into two faces in the same repeat, so it has no plastic work and no larger reconstruction. The faces are as the cut leaves them, and may keep part of the boundary. r²SCAN relaxed the faces on a coarser mesh, and their energy is on the bicrystal's. The values in PBEsol and RPBE are single points on r²SCAN's structures, scaled evenly to each method's own bulk volume. The bicrystal's mesh has 42 k-points, a Gaussian smearing of 0.15 eV is extrapolated to none, and the smooth cutoff's middle is 450 eV in r²SCAN, 450 eV in PBEsol and 450 eV in RPBE. The search for lower electronic states was on for these energies.", "search": "Potentials only proposed the structures. 9,931 trials, many with annealing, varied the grains' slide and the boundary's number of atoms, in repeats of up to 2 coincidence cells. Most ran on the learned potential NEP89, and the learned potential PET-MAD ranked the best. The first two searches, which were independent, ended on the same energy. r²SCAN relaxed 4 candidates, and this is the lowest that ended soundly, or the simplest within 0.003 J/m² plus 0.7% of it. The cut is the weakest that the potential found among 74 flat and wavy ones, with the two weakest compared in r²SCAN.", "lab_check": "This sort missed its lab check, of clean boundaries in metals. The median of three of our higher-energy boundaries stood for a polycrystal. The energies were measured hot, and ours are at 0 K. Works of separation are unchecked.", "our_tests": "These are of samples from all our crystals. Of 62 boundaries searched again, about three times as long and from other seeds, 4 fell by 3 to 5% in energy and no other by over 1%. In 30, grains 1.7 times as thick changed the energy by 1.3% on average (at most 6.5%), and the excess volume by 0.03 Å (10% of its mean). Relaxing 13 again, with no symmetry and the program's own tolerances and test for saddles, left 12 within 0.5%, while one grain of the other transformed. On six, VASP's r²SCAN was within 3% of our DFT code's in the work of separation, and in the energy within 4%, or 0.003 J/m² for a twin of 0.02.", "doubts": ["In our r²SCAN single points the ω phase lies about 15 meV an atom below hcp, so an ω-like core would be favoured.", "Some of these results are doubtful; see the notes after them."], "geometry": {"relation": "The upper grain is the lower one turned by 180° about the boundary's normal.", "disorientation_deg": 43, "lower_grain's_directions": {"x": "[2-1-1-3]"}, "r²SCAN_lattice_constants_A": [3.245, 3.245, 5.154], "in_series": ["twins by 180° about the boundary's normal"]}, "boundary_energy_J_m2": {"r²SCAN": 0.631, "PBEsol": 0.575, "RPBE": 0.596}, "work_of_separation_J_m2": {"r²SCAN": 3.04, "PBEsol": 3.23, "RPBE": 2.62}, "agreement": "The methods agree on the sign of the boundary's energy, and span 9% of r²SCAN's value. The methods agree on the sign of the work of separation, and span 20% of r²SCAN's value.", "r²SCAN_plain_faces": {"about": "r²SCAN relaxed the perfect crystal's slab, 14 Å thick or more and in its smallest repeat, at the flat cut on this plane that the potential found weakest. Where the grains' planes differ, it's the mean of their two slabs. The work to those faces is the work of that cleaving less the boundary's energy.", "work_of_cleaving_the_perfect_crystal_J_m2": 3.67, "work_of_separation_to_those_faces_J_m2": 3.04}, "r²SCAN_form": {"about": "A bond joins atoms within 3.9 Å. An atom is disturbed if its nearest shells, of twelve or more atoms, lie, as a root mean square, over a tenth of the shortest bond from their places in either grain. A hole's radius is the distance from its middle to the nearest nucleus. Counts are for one boundary.", "excess_volume_A3_per_A2": 0.0, "repeat_in_coincidence_cells": 1, "repeat's_area_A2": 77.9, "the_boundary's_plane_is": "a glide plane", "disturbed_atoms_per_nm2": 25.7, "net_bonds_missing_per_nm2": 3.9, "bonds_cut_in_separation_per_nm2": 41.1, "shortest_distances_A": {"bicrystal": {"Zr–Zr": 2.8}, "bulk": {"Zr–Zr": 3.19}}, "roomiest_hole's_radius_A": {"bicrystal": 2.27, "bulk": 2.27}}, "r²SCAN_sites": {"about": "The 12 most disturbed of the boundary's unlike sites, and then the bulk's.", "columns": ["element", "height_over_the_boundary_A", "in_each_repeat", "bonds", "shortest_bond_A", "mean_bond_A", "voronoi_volume_A3"], "rows": [["Zr", 0.14, 2, 11, 2.8, 3.11, 21.9], ["Zr", 0.62, 2, 11, 3.01, 3.3, 26.1], ["Zr", 0.28, 2, 12, 3.01, 3.22, 23.3], ["Zr", 2.48, 2, 11, 2.8, 3.15, 22.1], ["Zr", 1.09, 2, 13, 2.98, 3.27, 23.2], ["Zr", 1.26, 2, 11, 3.01, 3.2, 23.8], ["Zr", 1.86, 2, 12, 2.92, 3.21, 22.6], ["Zr", 2.77, 2, 12, 2.93, 3.21, 23.4], ["Zr", 2.96, 2, 12, 3.04, 3.3, 24.9], ["Zr", 1.98, 2, 12, 3.04, 3.23, 23.8], ["Zr", 2.69, 2, 12, 3.08, 3.22, 23.4], ["Zr", 5.25, 2, 12, 2.94, 3.21, 23.0], ["Zr", "bulk", null, 12, 3.19, 3.22, 23.5]]}, "r²SCAN_other_forms": [{"repeat_in_coincidence_cells": 1, "boundary_energy_J_m2": 0.638, "excess_volume_A3_per_A2": 0.03}, {"repeat_in_coincidence_cells": 1, "boundary_energy_J_m2": 0.646, "excess_volume_A3_per_A2": 0.04}], "r²SCAN_structure": {"about": "The relaxed bicrystal, in Cartesian Å. One boundary lies at z = 13.28, and the other at about 0.", "cell": [[6.091, 0.0, 0.0], [0.039, 12.785, 0.0], [0.0, 0.0, 26.561]], "atoms": ["Zr 4.82 2.24 0.14", "Zr 4.84 9.94 0.28", "Zr 1.59 5.14 0.62", "Zr 0.54 12.50 1.09", "Zr 3.41 7.47 1.26", "Zr 3.63 0.17 1.86", "Zr 0.43 7.89 1.98", "Zr 0.23 2.59 2.48", "Zr 2.63 10.17 2.69", "Zr 3.10 3.13 2.77", "Zr 5.14 5.37 2.96", "Zr 5.68 10.77 3.37", "Zr 2.08 5.87 3.83", "Zr 1.70 0.39 4.05", "Zr 4.34 8.09 4.43", "Zr 4.78 0.93 4.67", "Zr 1.27 8.73 5.10", "Zr 0.96 3.24 5.25", "Zr 3.48 10.99 5.63", "Zr 3.98 3.90 5.73", "Zr 0.03 6.13 6.31", "Zr 0.42 11.61 6.35", "Zr 2.67 1.18 6.93", "Zr 3.05 6.65 6.97", "Zr 5.19 8.89 7.55", "Zr 5.69 1.79 7.65", "Zr 2.12 9.55 8.03", "Zr 1.82 4.05 8.18", "Zr 4.40 11.85 8.62", "Zr 4.83 4.69 8.85", "Zr 1.38 12.40 9.23", "Zr 1.00 6.92 9.45", "Zr 3.50 2.01 9.91", "Zr 4.03 7.42 10.32", "Zr 6.08 9.66 10.51", "Zr 0.45 2.61 10.60", "Zr 2.86 10.20 10.80", "Zr 2.65 4.89 11.30", "Zr 5.55 12.61 11.42", "Zr 5.76 5.31 12.02", "Zr 2.55 0.28 12.19", "Zr 1.50 7.65 12.66", "Zr 4.34 2.85 13.00", "Zr 4.36 10.55 13.14", "Zr 1.31 10.55 13.42", "Zr 1.29 2.85 13.56", "Zr 4.54 7.65 13.91", "Zr 5.59 0.28 14.37", "Zr 2.72 5.31 14.54", "Zr 2.50 12.61 15.14", "Zr 5.70 4.89 15.26", "Zr 5.90 10.20 15.76", "Zr 3.50 2.61 15.97", "Zr 3.03 9.66 16.05", "Zr 0.99 7.42 16.24", "Zr 0.45 2.01 16.65", "Zr 4.05 6.92 17.11", "Zr 4.43 12.40 17.33", "Zr 1.79 4.69 17.71", "Zr 1.35 11.85 17.95", "Zr 4.86 4.05 18.38", "Zr 5.17 9.55 18.53", "Zr 2.65 1.79 18.91", "Zr 2.15 8.89 19.01", "Zr 6.10 6.65 19.59", "Zr 5.71 1.18 19.63", "Zr 3.46 11.61 20.22", "Zr 3.07 6.13 20.25", "Zr 0.94 3.90 20.83", "Zr 0.44 10.99 20.93", "Zr 4.01 3.24 21.31", "Zr 4.31 8.73 21.46", "Zr 1.73 0.93 21.90", "Zr 1.30 8.09 22.13", "Zr 4.75 0.39 22.51", "Zr 5.13 5.87 22.73", "Zr 2.63 10.77 23.19", "Zr 2.10 5.37 23.60", "Zr 0.05 3.13 23.79", "Zr 5.68 10.17 23.88", "Zr 3.27 2.59 24.08", "Zr 3.48 7.89 24.58", "Zr 0.58 0.17 24.70", "Zr 0.37 7.47 25.30", "Zr 3.58 12.50 25.48", "Zr 4.63 5.14 25.94", "Zr 1.79 9.94 26.28", "Zr 1.77 2.24 26.42"]}, "notes_on_the_results": {"doubts": ["Few or none of the search's random starts led straight to this form, so a lower one may well exist.", "A lower candidate was set aside, since its grains had distorted to their middles or its relaxation hadn't ended.", "The grains are distorted even in their middles (an atom's neighbours lie up to 0.18 Å from their places), so the two boundaries interact. ", "Its other forms may differ from it only in their grains' thickness.", "In r²SCAN and RPBE the cleaved cell is spin-polarised."]}, "run_times": ["search for the boundary's low forms, on the learned potential NEP89 (in LAMMPS) and the learned potential PET-MAD, 4 runs: 901 to 1,237 s each on 16 vCPUs (AMD EPYC).", "r²SCAN relaxation of the bulk, in our DFT code (2 atoms): 30 s on 16 vCPUs (AMD EPYC).", "r²SCAN relaxation of one form of the boundary, with single points of it and of the perfect crystal, in our DFT code, 4 runs (88 to 94 atoms): 459 to 1,064 s each on 16 vCPUs (AMD EPYC, Intel Xeon).", "r²SCAN single points of the bicrystal and the perfect crystal, in our DFT code, 3 runs (88 to 94 atoms): 46 to 76 s each on one H100.", "search for the weakest cut, on the learned potential PET-MAD (88 atoms): 82 s on 16 vCPUs (AMD EPYC).", "r²SCAN relaxation and single point of the cleaved cell, in our DFT code, 3 runs (48 to 88 atoms): 165 to 317 s each on one H100.", "PBEsol relaxation of the bulk, in our DFT code (2 atoms): 18 s on 16 vCPUs (AMD EPYC).", "PBEsol single points of the bicrystal and the perfect crystal, in our DFT code (88 atoms): 33 s on one H100.", "PBEsol single point of the cleaved cell, in our DFT code (88 atoms): 41 s on one H100.", "RPBE relaxation of the bulk, in our DFT code (2 atoms): 19 s on 16 vCPUs (AMD EPYC).", "RPBE single points of the bicrystal and the perfect crystal, in our DFT code (88 atoms): 43 s on one H100.", "RPBE single point of the cleaved cell, in our DFT code (88 atoms): 66 s on one H100.", "search for the perfect crystal's weakest flat cut, on the learned potential PET-MAD (48 atoms): 29 s on 8 vCPUs (AMD EPYC)."]}